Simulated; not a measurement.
{"formula": "Sr10Mg5W2Mo3O30", "space_group": "C2/m", "property": "relaxed structure and formation energy", "method": {"name": "r²SCAN", "program": "dft", "known_error": "On oxides and halides in our tests, it missed measured formation enthalpies by 0.07 eV per atom and volumes by 1% on average. Its competing phases and elements may have used any of our builds. Put on one zero, their energies agreed within 0.13 meV per atom in nine of ten, but about one magnetic run in fifty ended in another state."}, "notes": ["A learned potential took the relaxation's first steps, and DFT finished it. No distortion of lower symmetry was looked for, except any that an order of spins or orbitals brings, so the crystal may be unstable against one.", "The values with spin–orbit coupling rest on a further run, with no atom moved. All the others leave it out.", "The hull is built from a list of measured and predicted phases of these elements, in the same method. Most of those were relaxed by a learned potential and then loosely by DFT, which in a few left the potential's cell as it was.", "In our tests the cohesive energies of 22 transition metals missed by 0.4 eV per atom on average, and a compound carries its elements' errors in proportion.", "A label such as Sr1 counts that element's sites, in the structure's order.", "The gap in r²SCAN is typically 20 to 30% too narrow, by our tests."], "caution": "Some of these results are doubtful; see the notes after them.", "values": {"formation_energy_eV_per_atom": -2.946, "energy_above_hull_meV_per_atom": 0, "cohesive_energy_eV_per_atom": 5.84, "band_gap_eV": 2.59, "density_g_per_cm3": 5.75, "volume_Å3_per_atom": 12.32, "magnetic_order": "none", "formation_energy_with_spin_orbit_eV_per_atom": -2.944, "band_gap_with_spin_orbit_eV": 2.59, "dimensions_of_bonding": 3, "is_polar": false, "nearest_neighbours_Å": {"Mo–O": 1.91, "W–O": 1.92, "Mg–O": 2.05, "Sr–O": 2.61}, "neighbours": {"Sr1, Sr2 and Sr3": "12 O at 2.61 to 3.01 Å [SrO₁₂ cuboctahedron]", "Mg1, Mg2 and Mg3": "6 O at 2.05 to 2.06 Å [MgO₆ octahedron]", "W": "6 O at 1.92 Å [WO₆ octahedron]", "Mo1 and Mo2": "6 O at 1.91 to 1.92 Å [MoO₆ octahedron]", "O1 and O12": "1 Mo at 1.92 Å, 1 Mg at 2.06 Å and 4 Sr at 2.78 Å", "O2, O7, O8 and O10": "1 W at 1.92 Å, 1 Mg at 2.05 to 2.06 Å and 4 Sr (2 at 2.61 to 2.62 and 2 at 3.00 to 3.01 Å)", "O3, O4, O5, O6, O9 and O11": "1 Mo at 1.91 Å, 1 Mg at 2.06 Å and 4 Sr (2 at 2.61 and 2 at 2.99 to 3.00 Å)", "O13": "1 W at 1.92 Å, 1 Mg at 2.06 Å and 4 Sr (1 at 2.78 and 3 at 2.79 Å)"}, "shortest_distances_of_other_pairs_Å": {"Sr–Mg": 3.41, "Sr–Mo": 3.41, "Sr–W": 3.42, "Sr–Sr": 3.92, "Mg–Mo": 3.93, "Mg–W": 3.93}, "lowest_mixture_of_other_formulas": [{"formula": "Sr10Mg5WMo4O30", "space_group": "P-1", "share_of_atoms": 0.75, "formation_energy_eV_per_atom": -2.922, "structure_is_from": "the Materials Project"}, {"formula": "Sr2MgWO6", "space_group": "I4/m", "share_of_atoms": 0.25, "formation_energy_eV_per_atom": -3.019, "structure_is_from": "the Materials Project"}], "energy_above_that_mixture_meV_per_atom": 0}, "structure": {"cell": {"a": 7.868, "b": 7.964, "c": 20.058, "beta": 101.31}, "sites": [["Sr", "4g", 0, 0.2498, 0], ["Sr", "8j", 0.1004, 0.25, 0.2008], ["Sr", "8j", 0.2001, 0.2501, 0.4002], ["Mg", "2c", 0, 0, 0.5], ["Mg", "4i", 0.2001, 0, 0.8999], ["Mg", "4i", 0.4, 0, 0.3002], ["W", "4i", 0.3001, 0, 0.1002], ["Mo", "2d", 0, 0.5, 0.5], ["Mo", "4i", 0.0998, 0, 0.6998], ["O", "4h", 0, 0.259, 0.5], ["O", "4i", 0.052, 0, 0.0859], ["O", "4i", 0.087, 0, 0.6035], ["O", "4i", 0.1128, 0, 0.796], ["O", "4i", 0.1479, 0, 0.3143], ["O", "4i", 0.2523, 0, 0.486], ["O", "4i", 0.2875, 0, 0.0037], ["O", "4i", 0.3127, 0, 0.1967], ["O", "4i", 0.3476, 0, 0.7137], ["O", "4i", 0.4518, 0, 0.8855], ["O", "4i", 0.4871, 0, 0.4038], ["O", "8j", 0.0999, 0.241, 0.6997], ["O", "8j", 0.1999, 0.2589, 0.8998]], "relaxed_in": "r²SCAN", "before_relaxation": {"source": "a calculated one from the Materials Project", "space_group": "P-1", "cell": {"a": 5.66, "b": 5.682, "c": 20.378, "alpha": 82.1, "beta": 82.06, "gamma": 89.59}, "sites": [["Sr", "2i", 0.0492, 0.5494, 0.9006], ["Sr", "2i", 0.1507, 0.6501, 0.7004], ["Sr", "2i", 0.2491, 0.7496, 0.5005], ["Sr", "2i", 0.351, 0.8508, 0.2987], ["Sr", "2i", 0.4492, 0.9495, 0.1004], ["Mg", "1a", 0, 0, 0], ["Mg", "2i", 0.2, 0.2, 0.6], ["Mg", "2i", 0.4, 0.3999, 0.2], ["W", "2i", 0.2999, 0.3, 0.4], ["Mo", "1e", 0.5, 0.5, 0], ["Mo", "2i", 0.1001, 0.0999, 0.8], ["O", "2i", 0.0231, 0.088, 0.8967], ["O", "2i", 0.0408, 0.0741, 0.401], ["O", "2i", 0.0795, 0.5625, 0.3869], ["O", "2i", 0.1207, 0.6385, 0.2125], ["O", "2i", 0.1587, 0.126, 0.1987], ["O", "2i", 0.1768, 0.1119, 0.7037], ["O", "2i", 0.2227, 0.2883, 0.4966], ["O", "2i", 0.2413, 0.2741, 0.0011], ["O", "2i", 0.2794, 0.7617, 0.9873], ["O", "2i", 0.3205, 0.8382, 0.8128], ["O", "2i", 0.3587, 0.3259, 0.799], ["O", "2i", 0.3774, 0.3118, 0.3029], ["O", "2i", 0.4231, 0.488, 0.0966], ["O", "2i", 0.4407, 0.474, 0.6013], ["O", "2i", 0.4793, 0.9621, 0.5873]]}}, "notes_on_the_results": {"notes": ["The crystal's relaxation began in space group P-1 with 50 atoms in the primitive cell, and ended within 0.03 Å of the higher symmetry of space group C2/m.", "Through its 12 O, Sr1 shares faces with 6 Sr, 4 Mg and 4 W, and corners with 12 Sr. Through its 12 O, Sr2 shares faces with 6 Sr, 4 Mg, 2 W and 2 Mo, and corners with 12 Sr. Through its 12 O, Sr3 shares faces with 6 Sr, 4 Mg and 4 Mo, and corners with 12 Sr. Through its 6 O, Mg1 shares faces with 8 Sr, and corners with 6 Mo. Through its 6 O, Mg2 shares faces with 8 Sr, and corners with 5 W and 1 Mo. Through its 6 O, Mg3 shares faces with 8 Sr, and corners with 1 W and 5 Mo. Through its 6 O, W shares faces with 8 Sr, and corners with 6 Mg. Through its 6 O, each Mo shares faces with 8 Sr, and corners with 6 Mg.", "The formation energy is relative to fcc Sr (ferromagnetic in r²SCAN, unlike the real metal; the moments lower that metal by about 8 meV per Sr atom), hcp Mg, bcc W, bcc Mo and O₂ molecules.", "Another structure of this formula, one from the Materials Project in space group P-1, is level with the crystal, and has nearly the same volume.", "No moments survive from a start with parallel spins.", "Whether the band gap is direct is left open, since the calculated cell is nearly 5 copies of a smaller one, whose bands it folds together."]}, "run_times": {"relaxation_and_ground_state": ["The learned potential PET-MAD, first guess at the structure, which DFT may not use (50 atoms): 23 s on 4 vCPUs (AMD EPYC).", "r²SCAN single point, 2 runs (50 atoms): 12 s (12 k-points) and 27 s (16 k-points, spin-polarised) on 16 vCPUs (AMD EPYC).", "r²SCAN relaxation, 2 runs (50 atoms): 47 s (72 k-points, 2 steps) and 53 s (16 k-points, 13 steps) on 16 vCPUs (AMD EPYC).", "r²SCAN single point with band energies, 3 runs (50 atoms, 16 k-points): from 26 s (bands at 15 k-points) to 51 s (bands at 74 k-points) on 16 vCPUs (AMD EPYC), summing to 1.9 min.", "r²SCAN+SOC single point with band energies (50 atoms, 12 k-points, bands at 11 k-points): 51 s on 16 vCPUs (AMD EPYC).", "Together these used 83 vCPU-minutes."]}}